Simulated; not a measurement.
{"formula": "Ni3PtSi4", "space_group": "P2_1/m", "property": "vacancy", "of": {"defect": "Pt vacancy", "ends_as": "Ni on Pt's site, 4.4 Å from a vacancy of Ni", "charge": 0}, "method": {"name": "r²SCAN supercell, relaxed in a fixed cell", "program": "dft", "known_error": "In 25 pure metals the vacancy's energy was 0.3 eV from the measured one on average and up to 1.1 eV off; no alloy or metallic compound was checked, and of magnetic compounds only two oxides, whose O vacancies were 0.3 and 0.9 eV too high."}, "notes": ["It is in a supercell of 96 atoms that repeats every 10.4 Å.", "In the compound the chemical potential of Pt is at most its element's, and wherever it is lower, the vacancy costs less by as much.", "The values leave out spin–orbit coupling."], "values": {"formation_energy_with_its_atom_put_in_its_element_eV": 2.17, "the_same_with_no_atom_moved_eV": 3.16, "element_as": "fcc Pt (space group Fm-3m)", "change_of_net_moment_muB": 0.0}, "structure": {"cell": {"a": 5.217, "b": 3.423, "c": 11.401, "beta": 90.28}, "sites": [["Ni", "2e", 0.0028, 0.25, 0.3506], ["Ni", "2e", 0.5063, 0.25, 0.9011], ["Ni", "2e", 0.5065, 0.25, 0.4096], ["Pt", "2e", 0.0048, 0.25, 0.8423], ["Si", "2e", 0.1781, 0.25, 0.5401], ["Si", "2e", 0.2009, 0.25, 0.0415], ["Si", "2e", 0.6632, 0.25, 0.219], ["Si", "2e", 0.676, 0.25, 0.6957]], "relaxed_in": "r²SCAN", "starting_structure": "an ordered model of a disordered alloy, made by putting other elements into a structure from the Materials Project or the Crystallography Open Database and relaxing it with the learned potential PET-OMat"}, "ground_state": {"method": "r²SCAN", "program": "dft", "energy_above_hull_meV_per_atom": 6, "magnetic_order": "none"}, "notes_on_the_results": {"notes": ["Relaxing moves the nearest atoms: 6 Si by 0.02 to 0.12 Å inwards; 4 Ni by 0.03 Å inwards. One Ni atom moves into the empty site and leaves its own, so the defect is an antisite, 4.4 Å from a vacancy of Ni. The distances that shorten by 0.4 Å or more, to under 3.6 Å, are 1 Ni–Si from 5.99 to 2.29 Å, 1 Ni–Si from 6.36 to 2.33 Å, 2 Ni–Si from 4.11 to 2.35 Å, 1 Ni–Si from 5.39 to 2.45 Å, 1 Ni–Ni from 3.42 to 2.64 Å, 1 Ni–Ni from 6.24 to 2.68 Å and 4 more, which may include new bonds.", "A learned potential (PET-OMat) gave DFT its first guess, and found no other low minimum by pushing the atoms around this vacancy. The potential also relaxed nearby atoms of other elements into the empty site. Only its lowest result was a further starting structure for DFT, with one Ni moved in from 4.4 Å away, though the nearest Ni lies at 2.7 Å. That led to the lowest form. A form with the site still empty could persist behind a barrier, which wasn't calculated. Such a search can miss a still lower form. Also relaxed: the same site from its first guess, 0.37 eV higher (its largest move is Si's 0.22 Å and its shortest new contact is Si–Si at 3.00 Å)."]}, "run_times": {"this_property": ["The learned potential PET-OMat, relaxations of a supercell with a vacancy (95 atoms, 1 defect position): 35 s on 16 vCPUs (AMD EPYC).", "r²SCAN relaxation in a fixed cell, 3 runs (3×3×3 k-mesh, 5 steps): from 2.5 min to 9.1 min (both of those: 95 atoms) on 16 vCPUs, summing to 17 min.", "r²SCAN single point, 8 runs: from 24 s (16 atoms, 720 k-points) to 20 min (95 atoms, 120 k-points) on 16 vCPUs, summing to 50 min.", "r²SCAN single point (16 atoms, 162 k-points): 18 s on 4 vCPUs (AMD EPYC).", "Together these used 18 vCPU-hours.", "Its runs, timed or not, include those on the perfect crystal, but not any shared ones behind its element's energy.", "Besides those, the learned potential PET-OMat, relaxations with an atom of another element moved into the empty site: 23 min on 16 vCPUs (AMD EPYC), for 64 vacancies at once."]}}